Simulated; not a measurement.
{"formula": "Tl2UO2S2", "space_group": "C2/m", "property": "orbital make-up of the electronic states", "method": {"name": "r²SCAN+rVV10, with Löwdin's projections of the states", "program": "our DFT code", "known_error": "In our tests on 61 crystals, our DFT code and VASP agreed within 0.05 eV on a centre and 1 point on a share nine times in ten, but another choice of orbitals often changes a share by 10 to 60% of itself, and typically moves a centre by 0.1 eV, or by 0.3 for an early metal's d and 0.7 for a metal's p."}, "notes": ["Our DFT code projects the states on free atoms' orbitals, made orthogonal by Löwdin's method, and our own script averages over energy, so counts and shares are approximate.", "A shell's centre is the mean energy of the middle 80% of its filled states, over all its element's atoms, and its marks are the means around their 10% and 90% points. Its count includes its share of the bonds, so a formally empty shell has one too.", "Energies are from the valence-band top, and states are counted down to −12 eV, or −17 for Tl 6s. A shell may have gaps between its marks, so its centre is a mean and needn't be a level. Weight in a distant band can pull a mark far out, and the centre too.", "In reality the 5f states of U are much changed by spin–orbit coupling and by correlation, which are left out, so their figures are only a rough guide.", "The shares of the highest filled and the lowest empty state are means over any states that are degenerate with them. Those within 0.3 eV can differ, since a flatter band nearby can outweigh that state.", "The rest of the states lies in shells that aren't named, such as most elements' outer s, or in no orbital, as between the atoms. Most metals' empty p shells aren't projected on, so their neighbours' counts and shares take in part of that weight.", "The d shell of U is wide enough to take in part of the neighbours' states, so its weight in the filled states can be too high.", "These states are calculated without spin–orbit coupling, which would split Tl 6p.", "The remaining notes are on the crystal's structure and ground state.", "Without spin–orbit coupling, a narrow gap in r²SCAN+rVV10 of a compound of Sb, Te, Hg or Tl can be too wide as well as too narrow.", "With spin–orbit coupling a gap in r²SCAN+rVV10 is usually too narrow, so it needn't be nearer the real one than the gap without."], "caution": "Some of these results are doubtful; see the notes after them.", "structure": {"cell": {"a": 12.053, "b": 4.08, "c": 7.61, "beta": 120.61}, "sites": [["Tl", "4i", 0.1708, 0, 0.6734], ["U", "2a", 0, 0, 0], ["O", "4i", 0.1673, 0, 0.0607], ["S", "4i", 0.4417, 0, 0.7301]], "relaxed_in": "r²SCAN+rVV10", "starting_structure": "a calculated one from the Alexandria database"}, "values": {"filled_shells": {"Tl 6s": {"electrons_per_atom": 1.8, "centre_eV": -3.65, "lower_mark_eV": -5.7, "upper_mark_eV": -0.8}, "Tl 6p": {"electrons_per_atom": 0.7, "centre_eV": -3.58, "lower_mark_eV": -10.0, "upper_mark_eV": -1.0}, "U 6d": {"electrons_per_atom": 2.3, "centre_eV": -4.36, "lower_mark_eV": -10.2, "upper_mark_eV": -1.7}, "U 5f": {"electrons_per_atom": 2.7, "centre_eV": -2.56, "lower_mark_eV": -4.3, "upper_mark_eV": -0.9}, "O 2p": {"electrons_per_atom": 4.3, "centre_eV": -3.99, "lower_mark_eV": -5.4, "upper_mark_eV": -2.2}, "S 3p": {"electrons_per_atom": 4.5, "centre_eV": -1.63, "lower_mark_eV": -3.6, "upper_mark_eV": -0.6}}, "shares_within_0.3_eV_of_the_valence_band_top_percent": {"S 3p": 66, "Tl 6s": 19, "U 5f": 5, "O 2p": 3, "Tl 6p": 3, "U 6d": 2, "the rest": 3}, "shares_within_0.3_eV_of_the_conduction_band_bottom_percent": {"U 5f": 95, "S 3p": 2, "Tl 6p": 1, "U 6d": 1, "the rest": 1}, "shares_of_the_highest_filled_state_percent": {"S 3p": 64, "Tl 6s": 23, "U 5f": 5, "Tl 6p": 3, "O 2p": 2, "the rest": 3}, "shares_of_the_lowest_empty_state_percent": {"U 5f": 96, "Tl 6p": 3, "the rest": 1}}, "ground_state": {"method": "r²SCAN+rVV10", "program": "our DFT code", "energy_above_hull_meV_per_atom": 61, "magnetic_order": "none"}, "notes_on_the_results": {"notes": ["What a shell has below the lowest energy that is counted, as in the 2s bands of N, O and F, is left out, so its count can be short. That limit may run through a band here, so the marks and centres of Tl 6p may depend on it."]}, "run_times": {"this_property": ["Our DFT code, r²SCAN+rVV10 single point with density of states (7 atoms, 7×7×7 k-mesh, 16×16×16 k-mesh for the density of states): 67 s on 16 vCPUs (Intel Xeon)."]}}